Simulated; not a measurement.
{"formula": "BaSrCaWO6", "space_group": "Cm", "property": "electric field gradients and quadrupole couplings", "method": {"name": "r²SCAN", "program": "dft", "known_error": "In our tests on 74 crystals, 83 quadrupole couplings of various elements lay typically 10% from the measured ones, and within 25% four times in five, though small ones can be far off."}, "notes": ["The gradients are for atoms at rest. Vzz is the tensor's principal value of largest size. A coupling is the size of eQVzz/h, for the isotope's tabulated quadrupole moment Q (Stone, IAEA, INDC(NDS)-0833, 2021). A site's number counts its element's sites in the structure's order.", "Spin–orbit coupling is left out, which can move the gradients at and beside W. In our tests it moved some heavy elements' by next to nothing, and Bi's in Bi₂Se₃ by over half.", "We haven't compared a gradient at W with measurement, so the known error doesn't cover it.", "The remaining notes are on the crystal's structure and ground state.", "In a wide-gap oxide of Ti, V, Nb, Ta, Mo or W, the gap in r²SCAN is typically 0 to 15% below the measured edge of absorption, by our tests."], "caution": "Some of these results are doubtful; see the notes after them.", "values": {"sites": {"Ba": {"Vzz_1e21_V_per_m2": -6.49, "asymmetry": 0.67, "isotope": "137Ba", "quadrupole_coupling_size_MHz": 37.0, "highest_NQR_line_MHz": 19.9}, "Sr": {"Vzz_1e21_V_per_m2": -3.12, "asymmetry": 0.35, "isotope": "87Sr", "quadrupole_coupling_size_MHz": 23.0, "highest_NQR_line_MHz": 3.8}, "Ca": {"Vzz_1e21_V_per_m2": -0.77, "asymmetry": 0.49, "isotope": "43Ca", "quadrupole_coupling_size_MHz": 0.759, "highest_NQR_line_MHz": 0.159}, "W": {"Vzz_1e21_V_per_m2": -1.85, "asymmetry": 0.58}, "O1": {"Vzz_1e21_V_per_m2": -0.66, "asymmetry": 0.16, "Vzz_axis": "at 87° to its shortest bond (to W)", "isotope": "17O", "quadrupole_coupling_size_MHz": 0.409, "highest_NQR_line_MHz": 0.122}, "O2": {"Vzz_1e21_V_per_m2": -1.04, "asymmetry": 0.35, "Vzz_axis": "at 67° to its shortest bond (to W)", "isotope": "17O", "quadrupole_coupling_size_MHz": 0.646, "highest_NQR_line_MHz": 0.189}, "O3": {"Vzz_1e21_V_per_m2": -0.83, "asymmetry": 0.45, "Vzz_axis": "at 82° to its shortest bond (to W)", "isotope": "17O", "quadrupole_coupling_size_MHz": 0.517, "highest_NQR_line_MHz": 0.149}, "O4": {"Vzz_1e21_V_per_m2": -1.34, "asymmetry": 0.88, "Vzz_axis": "at 74° to its shortest bond (to W)", "isotope": "17O", "quadrupole_coupling_size_MHz": 0.832, "highest_NQR_line_MHz": 0.224}}}, "structure": {"cell": {"a": 10.121, "b": 5.87, "c": 5.92, "beta": 125.15}, "sites": [["Ba", "2a", 0, 0, 0], ["Sr", "2a", 0.4975, 0, 0.4826], ["Ca", "2a", 0.2501, 0, 0.747], ["W", "2a", 0.7487, 0, 0.2472], ["O", "2a", 0.5236, 0, 0.9388], ["O", "2a", 0.976, 0, 0.5315], ["O", "4b", 0.2093, 0.2769, 0.4419], ["O", "4b", 0.2861, 0.2605, 0.0681]], "relaxed_in": "r²SCAN", "starting_structure": "a calculated one from the Materials Project"}, "ground_state": {"method": "r²SCAN", "program": "dft", "energy_above_hull_meV_per_atom": 14, "magnetic_order": "none"}, "notes_on_the_results": {"notes": ["By Löwdin's projections, O2's p orbital along the axis of Vzz holds 1.66 electrons, and the two across it 1.64 each on average; O3's p orbital along the axis of Vzz holds 1.67 electrons, and the two across it 1.65 each on average; O4's p orbital along the axis of Vzz holds 1.68 electrons, and the two across it 1.64 each on average. These counts move charge from anions to cations, so they compare only between sites with like neighbours, and to about 0.03 electron. In our tests an imbalance of under 0.2 electron followed the gradient poorly.", "Where the asymmetry is near 1, Vzz's sign and axis say little."]}, "run_times": {"this_property": ["r²SCAN single point with electric field gradients (10 atoms, 300 k-points): 19 s on 4 vCPUs (AMD EPYC).", "r²SCAN single point (10 atoms, 300 k-points): 29 s on 4 vCPUs (AMD EPYC).", "Together these used 3.2 vCPU-minutes."]}}